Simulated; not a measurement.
{"property": "hyperfine couplings of a paramagnetic defect, as ESR and ENDOR would see them", "host": "silicon", "formula": "Si", "defect": "an interstitial Tc", "symbol": "Tc_i", "charge": -1, "spin_S": "1", "method": "Every coupling is calculated by DFT, and not measured, in the plane-wave PAW program VASP 6.6.1 (a patched build), with the tensors as in Szász, Hornos, Marsman and Gali (Phys. Rev. B 88, 075202). Each is under its method's name: the screened hybrid HSE06; DD-PBE0, an unscreened hybrid with a share of 1/ε∞ = 0.089 of exact exchange (with ε∞ from HSE06 in our DFT code); the meta-GGA r²SCAN; or the GGA PBEsol. With less exact exchange a trapped carrier tends to spread further. The cell has 216 sites, on r²SCAN's lattice from our DFT code, with the Γ point alone, a cutoff of 400 eV and the PAW files Si_GW and Tc_sv_GW. The starting structure and the spin came from an earlier search over sites, shapes and spins, in r²SCAN and HSE06 in our DFT code. HSE06 relaxed it at that spin, aiming at forces under 0.05 eV/Å. Each method was then made self-consistent at that one structure and spin, from HSE06's orbitals. To show the one k-point's error, which is probably smaller in the hybrids, PBEsol was also run on a 2×2×2 Monkhorst–Pack mesh. The contact term includes VASP's perturbative term for the core's polarisation at Tc, which VASP finds with a GGA's potential in every method. It leaves out the frozen core's polarisation at Si. No zero-field splitting is given, since this method can't give one for spins on heavier atoms or on separate anions. The calculation is scalar-relativistic, with no spin–orbit coupling, and so has no g shift and no orbital term. It has no vibrations either. Nuclear spins, moments and abundances are from EasySpin's table, after Stone (IAEA INDC(NDS)-0658 and 0650).", "lab_check": "For transition-metal guests' own nuclei, the method missed its check against 28 measured couplings: HSE06's median error in a coupling's size was 39%, with 8 within 30%. DD-PBE0's was 39%, r²SCAN's 51% and PBEsol's 48%. Even the 16 d³ and d⁵ ions of V to Fe, which have little orbital moment, were all too small in size in HSE06, by 30 to 57%. The 5 d⁷ and d⁸ ions of Co, Ni and Cu, whose orbital term is left out, were all too large, by 15 to 216%. For nuclei other than transition-metal guests' own, the method passed its check against 73 measured couplings of 45 centres: HSE06's median error in a coupling's size was 7%, with 65 within 30%. DD-PBE0's was 7%, r²SCAN's 10% and PBEsol's 19%. HSE06's median error in 16 measured quadrupole couplings' sizes was 8%, and 58 of 71 centres had the point group of their source's model. Signs weren't checked, and many of the measured values were read from abstracts or from others' tables. Another 8 measured centres have no finished calculation.", "known_error": "In tests in HSE06 on a few centres, the largest coupling of the atom with the most spin changed by up to 7% in a cell twice as large (5 centres, in SiC, AlN, Si₃N₄ and HfO₂), by up to 3% with a higher cutoff and finer grids (9 centres), and by under 1% when relaxed further (10). In the first two of those tests, weaker couplings changed by up to 11% and 6%. All of those were at the Γ point. For five more centres in smaller cells of InGaZnO₄, In₂O₃ and ZnO, three of them at a mean-value point, the higher cutoff and finer grids changed none by over 4%. In narrower gaps the spin reaches further, and the errors are larger: for Se⁺ in Si, in PBEsol, 512 sites on a mesh changed the nearest Si's coupling by about 20%, and a weaker one by over a factor of two. Each PAW file was tested on a few small radicals or free ions, against all-electron X2C in PySCF in the same functional, with the coupling's operator by our own code. Each isotope below has VASP's error in a for the worst test with s-like spin, and for the worst with pure p or d spin, whose a comes from polarisation alone, where there was such a test. Those errors are percentages of the all-electron HSE06 value, and a positive one lies on the side away from zero. With p or d spin, much of r²SCAN's and PBEsol's difference from HSE06 in a is this error in the core's treatment, so b and the atoms' spins compare the functionals more fairly. The field gradients weren't tested in that way. Quadrupole couplings of B, Zn, Ga, Ge and In may be somewhat off. Searching 47 defects again, with three times the random moves, found a state that was over 0.1 eV lower at 5 of their 154 stable charges (3%), all in oxides.", "definitions": "Couplings are for H = S·A·I, with the state's whole spin S, and include the sign of the isotope's magnetic moment. The isotropic part a is the contact term. The axial part b is half of the dipolar principal value of largest size, so an axial tensor has a + 2b along its axis and a − b across it. At g = 2, 28.0 MHz splits a line by 1 mT. Vzz is the electric field gradient's principal value of largest size, and η is |Vxx − Vyy|/|Vzz|. In the methods other than HSE06, b and Vzz are from the principal values whose axes lie nearest to HSE06's. An atom's spin is the net spin, in electrons, of all the space that is nearer to it than to any other atom, so a vacancy's is shared among its neighbours. The parts by angular momentum are those within its PAW sphere, which misses much of a diffuse orbital and can take in some of a neighbour's. Places are in Å from the defect's middle. They and the axes are in the Cartesian frame of the primitive cell below. A small v is a vacancy.", "notes": ["In PBEsol the largest coupling of the atom with the most spin differs between the one k-point and the mesh by 24% of the larger, so the other methods' values may be rough too.", "Spin lies in the d shell of Tc. Except in high-spin d⁵ and octahedral d³, the missing orbital term can change its couplings by up to a factor of three, or even their sign."], "structure_in_HSE06": {"in_words": "One Tc lies between the sites, with 10 Si at 2.44 to 2.72 Å.", "atoms_as_element_x_y_z_spin": ["Tc 0.00 0.00 0.00 0.97", "Si 1.40 -1.42 1.40 0.14", "Si 1.40 1.40 -1.42 0.14", "Si -1.42 1.40 1.40 0.14", "Si -1.42 -1.42 -1.42 0.14", "Si 2.70 -0.01 -0.01 0.00", "Si -0.01 2.70 -0.01 0.00", "Si -0.01 -0.01 2.70 0.00", "Si -0.01 -0.01 -2.72 0.00", "Si -0.01 -2.72 -0.01 0.00", "Si -2.72 -0.01 -0.01 0.00"]}, "spin_on_all_atoms_by_element": {"HSE06": {"Si": 1.03, "Tc": 0.97}, "DD-PBE0": {"Si": 1.27, "Tc": 0.72}, "r²SCAN": {"Si": 1.21, "Tc": 0.79}, "PBEsol": {"Si": 1.53, "Tc": 0.47}, "PBEsol on the mesh": {"Si": 1.36, "Tc": 0.64}}, "isotopes": {"⁹⁹Tc": {"I": "9/2", "γ/2π_MHz/T": 9.629, "Q_barn": -0.129, "natural_abundance_percent": 0.0, "tests_on_radicals": {"with pure d spin": {"all_electron_a_in_HSE06_MHz": -621, "VASP's_error_percent": {"HSE06": 1, "r²SCAN": 2, "PBEsol": 0}}}}, "²⁹Si": {"I": "1/2", "γ/2π_MHz/T": -8.465, "natural_abundance_percent": 4.6832, "tests_on_radicals": {"with s-like spin": {"all_electron_a_in_HSE06_MHz": -416, "VASP's_error_percent": {"HSE06": 1, "r²SCAN": -5, "PBEsol": 2}}, "with pure p spin": {"all_electron_a_in_HSE06_MHz": -145, "VASP's_error_percent": {"HSE06": 3, "r²SCAN": -15, "PBEsol": 8}}, "VASP's_error_in_b_in_HSE06_percent": -1}}}, "about_the_shells": "No symmetry was imposed on the runs. The approximate point group has those of the crystal's operations that keep the nearby atoms within 0.07 Å (0.2 Å in a flexible network, if its bonds match), and the main spins and their couplings within 15%, in HSE06 or on a mesh if one was run. Spins and tensors are averaged over it, since the supercell and its k-point often have less symmetry than the defect. Where they split like nuclei by more than that, the group found is too low. A shell is the nuclei of one element that lie about as far from the defect's middle and whose principal values match within about 5% of the largest, by symmetry or by chance. Its values are their mean, and its place, neighbours and axis are those of one of them. Only the defect's own atoms, those with the most spin and the most strongly coupled are given, and none that lies nearly as close to the defect's image in the next cell. The values are for one frozen structure, whose spin can be gathered on fewer atoms than ESR finds. A real centre that hops or tunnels between like distortions shows their average, and one on another of the host's sites may differ.", "approximate_point_group": "Td", "shells": [{"nucleus": "⁹⁹Tc", "count": 1, "role": "the defect's own and the one with the most spin in HSE06", "place_Å": "0.00 0.00 0.00", "neighbours": "10 Si at 2.44 to 2.72 Å", "spin_on_each_atom": {"HSE06": 0.971, "DD-PBE0": 0.724, "r²SCAN": 0.793, "PBEsol": 0.475, "PBEsol on the mesh": 0.638}, "spin_in_its_sphere_in_HSE06": {"s": 0.004, "p": 0.002, "d": 0.864}, "isotropic_a_MHz": {"HSE06": -175, "DD-PBE0": -121, "r²SCAN": -180, "PBEsol": -62.2, "PBEsol on the mesh": -81.9}, "core's_part_of_a_in_HSE06_MHz": -40.0, "axial_b_MHz": {"HSE06": 0.0, "DD-PBE0": 0.0, "r²SCAN": 0.0, "PBEsol": 0.0, "PBEsol on the mesh": 0.0}, "principal_values_in_HSE06_MHz": [-175, -175, -175], "quadrupole_coupling_eQVzz/h_MHz": {"HSE06": 0.0, "DD-PBE0": 0.0, "r²SCAN": 0.0, "PBEsol": 0.0, "PBEsol on the mesh": 0.0}}, {"nucleus": "²⁹Si", "count": 6, "place_Å": "-2.72 -0.01 -0.01", "from_the_nearest_atom_with_the_most_spin_Å": 2.72, "neighbours": "4 Si at 2.35 to 2.38 Å and 1 Tc at 2.72 Å", "spin_on_each_atom": {"HSE06": 0.001, "DD-PBE0": 0.011, "r²SCAN": 0.002, "PBEsol": 0.018, "PBEsol on the mesh": 0.019}, "spin_in_its_sphere_in_HSE06": {"s": -0.003, "p": -0.014, "d": 0.008}, "isotropic_a_MHz": {"HSE06": 12.7, "DD-PBE0": 9.59, "r²SCAN": 12.9, "PBEsol": 5.22, "PBEsol on the mesh": 5.72}, "axial_b_MHz": {"HSE06": -0.6, "DD-PBE0": -0.32, "r²SCAN": -0.53, "PBEsol": -0.07, "PBEsol on the mesh": -0.07}, "principal_values_in_HSE06_MHz": [13.4, 13.1, 11.5], "axis_of_b_in_HSE06": "0.00 -0.71 0.71"}, {"nucleus": "²⁹Si", "count": 12, "place_Å": "-1.37 4.05 -1.37", "from_the_nearest_atom_with_the_most_spin_Å": 4.49, "neighbours": "4 Si at 2.35 to 2.36 Å", "spin_on_each_atom": {"HSE06": 0.009, "DD-PBE0": 0.011, "r²SCAN": 0.011, "PBEsol": 0.013, "PBEsol on the mesh": 0.012}, "spin_in_its_sphere_in_HSE06": {"s": 0.003, "p": 0.002}, "isotropic_a_MHz": {"HSE06": -11.7, "DD-PBE0": -11.7, "r²SCAN": -12.1, "PBEsol": -10.6, "PBEsol on the mesh": -12.0}, "axial_b_MHz": {"HSE06": -0.37, "DD-PBE0": -0.32, "r²SCAN": -0.36, "PBEsol": -0.24, "PBEsol on the mesh": -0.33}, "principal_values_in_HSE06_MHz": [-12.5, -11.5, -11.3], "axis_of_b_in_HSE06": "0.60 -0.54 0.60"}, {"nucleus": "²⁹Si", "count": 4, "place_Å": "-1.42 -1.42 -1.42", "from_the_nearest_atom_with_the_most_spin_Å": 2.46, "neighbours": "4 Si at 2.31 to 2.38 Å and 1 Tc at 2.46 Å", "spin_on_each_atom": {"HSE06": 0.142, "DD-PBE0": 0.139, "r²SCAN": 0.149, "PBEsol": 0.124, "PBEsol on the mesh": 0.126}, "spin_in_its_sphere_in_HSE06": {"s": 0.002, "p": 0.051}, "isotropic_a_MHz": {"HSE06": -5.69, "DD-PBE0": -4.32, "r²SCAN": -12.9, "PBEsol": -4.81, "PBEsol on the mesh": -4.67}, "axial_b_MHz": {"HSE06": 4.38, "DD-PBE0": 4.17, "r²SCAN": 4.55, "PBEsol": 3.62, "PBEsol on the mesh": 3.73}, "principal_values_in_HSE06_MHz": [-10.1, -10.1, 3.07], "axis_of_b_in_HSE06": "0.58 0.58 0.58"}, {"nucleus": "²⁹Si", "count": 4, "place_Å": "-2.76 -2.76 -2.76", "from_the_nearest_atom_with_the_most_spin_Å": 4.77, "neighbours": "4 Si at 2.31 to 2.36 Å", "spin_on_each_atom": {"HSE06": 0.009, "DD-PBE0": 0.013, "r²SCAN": 0.008, "PBEsol": 0.015, "PBEsol on the mesh": 0.014}, "spin_in_its_sphere_in_HSE06": {"s": -0.002, "p": -0.005, "d": 0.004}, "isotropic_a_MHz": {"HSE06": 6.77, "DD-PBE0": 5.49, "r²SCAN": 6.36, "PBEsol": 3.94, "PBEsol on the mesh": 3.19}, "axial_b_MHz": {"HSE06": 0.18, "DD-PBE0": 0.14, "r²SCAN": 0.27, "PBEsol": 0.08, "PBEsol on the mesh": 0.1}, "principal_values_in_HSE06_MHz": [7.12, 6.59, 6.59], "axis_of_b_in_HSE06": "0.58 0.58 0.58"}, {"nucleus": "²⁹Si", "count": 12, "place_Å": "-1.37 4.08 4.08", "from_the_nearest_atom_with_the_most_spin_Å": 5.93, "neighbours": "4 Si at 2.35 to 2.36 Å", "spin_on_each_atom": {"HSE06": 0.009, "DD-PBE0": 0.011, "r²SCAN": 0.01, "PBEsol": 0.012, "PBEsol on the mesh": 0.01}, "spin_in_its_sphere_in_HSE06": {"s": 0.001, "p": 0.002}, "isotropic_a_MHz": {"HSE06": -5.56, "DD-PBE0": -6.26, "r²SCAN": -6.55, "PBEsol": -6.43, "PBEsol on the mesh": -5.74}, "axial_b_MHz": {"HSE06": -0.34, "DD-PBE0": -0.35, "r²SCAN": -0.4, "PBEsol": -0.35, "PBEsol on the mesh": -0.28}, "principal_values_in_HSE06_MHz": [-6.24, -5.32, -5.14], "axis_of_b_in_HSE06": "0.80 0.43 0.43"}, {"nucleus": "²⁹Si", "count": 12, "place_Å": "2.71 5.44 -5.46", "from_the_nearest_atom_with_the_most_spin_Å": 8.17, "neighbours": "4 Si at 2.35 to 2.36 Å", "spin_on_each_atom": {"HSE06": 0.005, "DD-PBE0": 0.006, "r²SCAN": 0.006, "PBEsol": 0.007, "PBEsol on the mesh": 0.007}, "spin_in_its_sphere_in_HSE06": {"s": 0.001, "p": 0.001}, "isotropic_a_MHz": {"HSE06": -2.44, "DD-PBE0": -2.95, "r²SCAN": -2.88, "PBEsol": -3.75, "PBEsol on the mesh": -3.3}, "axial_b_MHz": {"HSE06": -0.2, "DD-PBE0": -0.22, "r²SCAN": -0.23, "PBEsol": -0.22, "PBEsol on the mesh": -0.2}, "principal_values_in_HSE06_MHz": [-2.83, -2.25, -2.23], "axis_of_b_in_HSE06": "0.79 0.43 -0.43"}, {"nucleus": "²⁹Si", "count": 24, "place_Å": "5.43 -2.73 -0.01", "from_the_nearest_atom_with_the_most_spin_Å": 6.08, "neighbours": "4 Si at 2.36 Å", "spin_on_each_atom": {"HSE06": 0.003, "DD-PBE0": 0.005, "r²SCAN": 0.005, "PBEsol": 0.007, "PBEsol on the mesh": 0.005}, "spin_in_its_sphere_in_HSE06": {"p": 0.001}, "isotropic_a_MHz": {"HSE06": -2.2, "DD-PBE0": -3.53, "r²SCAN": -3.17, "PBEsol": -5.49, "PBEsol on the mesh": -4.29}, "axial_b_MHz": {"HSE06": -0.27, "DD-PBE0": -0.31, "r²SCAN": -0.33, "PBEsol": -0.34, "PBEsol on the mesh": -0.26}, "principal_values_in_HSE06_MHz": [-2.74, -1.94, -1.91], "axis_of_b_in_HSE06": "0.79 -0.59 0.17"}], "agreement_between_methods": {"about": "Each is against HSE06. The overlap is 1 − Σ|s − s′|/Σ(|s| + |s′|) over all atoms, and is 1 where their spins are the same. The counts and the mean are over the shells above that have a principal value of 5 MHz or more in HSE06, and the mean is of the changes' sizes, in the principal value whose axis lies nearest to that of HSE06's largest.", "DD-PBE0": {"overlap_of_the_atoms'_spins": 0.87, "shells_with_the_same_sign_of_a": "6 of 6", "same_strongest_shell": true, "mean_change_in_the_largest_principal_value_percent": 18}, "r²SCAN": {"overlap_of_the_atoms'_spins": 0.91, "shells_with_the_same_sign_of_a": "6 of 6", "same_strongest_shell": true, "mean_change_in_the_largest_principal_value_percent": 17}, "PBEsol": {"overlap_of_the_atoms'_spins": 0.72, "shells_with_the_same_sign_of_a": "6 of 6", "same_strongest_shell": true, "mean_change_in_the_largest_principal_value_percent": 35}}, "host_crystal": {"space_group": "Fd-3m", "primitive_cell_Å": ["0.0000 2.7221 -2.7221", "-2.7221 -2.7221 0.0000", "0.0000 2.7221 2.7221"], "supercell_matrix": [[-3, -6, -3], [-3, 0, 3], [-3, 0, -3]], "nearest_image_Å": 16.3}, "run_times": ["a rough start in PBEsol or PBEsol+U, an HSE06 relaxation, and the couplings in HSE06 and then in the three other methods, and in PBEsol on a mesh, in VASP (217 atoms): 13,107 s on 32 vCPUs (AMD EPYC)."]}